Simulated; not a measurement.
{"formula": "CsSnI3", "space_group": "Pnma", "property": "the gap and the moments in a hybrid functional", "method": {"name": "a hybrid functional, starting from the crystal as relaxed in r²SCAN+rVV10", "program": "dft", "settings": {"hybrid": "B3LYP"}, "run_in": "B3LYP", "as_run": ["The DFT code calculated the crystal as relaxed in r²SCAN+rVV10, with no atom moved, in B3LYP, which has 20% exact exchange at every range, with parameters fitted to molecules."], "in_general": "Bands and any moments are made self-consistent in the hybrid from the ground state's magnetic order, with atoms held and without spin–orbit coupling. The less a crystal screens, the more exact exchange it needs. In our tests against 125 nonmagnetic solids' measured gaps, HSE06 was mostly nearer where PBE0 gave under 5 eV, which averaged 0.5 too wide. PBE0 was nearer above. Beyond 6.5 eV both fell short. The DFT code gives the levels and the moments, and our own scripts find the band edges among them.", "caveats": ["Spin–orbit coupling, which is left out, may narrow this gap. In our tests on 207 iodides, pooled over methods from PBE and r²SCAN to hybrids and G₀W₀, it took 0.2 eV off the gap in the median, and up to 0.5.", "Two forms have this group. This is the black perovskite, and the yellow form is calculated apart."]}, "notes": ["The DFT code calculated the crystal as relaxed in r²SCAN+rVV10, with no atom moved, in B3LYP, which has 20% exact exchange at every range, with parameters fitted to molecules."], "values": {"band_gap_by_B3LYP_in_eV": 1.59}, "structure": {"cell": {"a": 8.816, "b": 12.326, "c": 8.381}, "sites": [["Cs", "4c", 0.07, 0.25, 0.526], ["Sn", "4a", 0, 0, 0], ["I", "4c", 0.0018, 0.25, 0.0623], ["I", "8d", 0.1992, 0.5311, 0.3055]], "relaxed_in": "r²SCAN+rVV10", "starting_structure": "a calculated one from the Materials Project"}, "notes_on_the_results": {"notes": ["Band gap (B3LYP): 1.59 eV, direct, at Γ. Spin–orbit coupling, which is left out, may narrow this gap. In our tests on 207 iodides, pooled over methods from PBE and r²SCAN to hybrids and G₀W₀, it took 0.2 eV off the gap in the median, and up to 0.5. r²SCAN+rVV10's own gap is 0.81 eV, and direct."]}, "run_times": {"this_calculation": ["B3LYP single point (20 atoms, 12 k-points): 30 s on 32 vCPUs (AMD EPYC).", "B3LYP single point with band energies (20 atoms, 12 k-points, bands at 4 k-points): 2.4 min on 32 vCPUs (Intel Xeon).", "Together these used 92 vCPU-minutes."]}}